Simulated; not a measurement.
{"formula": "Ta2MnCo3", "space_group": "R-3m", "property": "electric field gradients and quadrupole couplings", "method": {"name": "r²SCAN", "program": "dft", "known_error": "In our tests on 74 crystals, none a known magnet or with a U, 83 quadrupole couplings lay typically 10% from the measured ones, but small ones can be far off, and in four salts with nearly degenerate d orbitals Fe's Mössbauer splittings were mostly 1.6 to 3 times too large."}, "notes": ["The gradients are for atoms at rest. Vzz is the tensor's principal value of largest size. A coupling is the size of eQVzz/h, for the isotope's tabulated quadrupole moment Q (Stone, IAEA, INDC(NDS)-0833, 2021).", "Spin–orbit coupling is left out, which can move the gradients at and beside Ta. In our tests it moved some heavy elements' by next to nothing, and Bi's in Bi₂Se₃ by over half.", "The gradients are those of the magnetic state, whose order, uneven filling of the orbitals or slight distortion can give a site a gradient or an asymmetry that the structure's symmetry forbids. Where it makes a site's atoms differ, the largest is given. An NQR line leaves out the hyperfine field of that order, which would split it.", "The remaining notes are on the crystal's structure and ground state.", "r²SCAN puts the magnetic metals Cr, Fe and Co too low in energy beside many of their compounds, so one that has been made can seem unstable, most of all where that element is among its competing phases.", "r²SCAN can give a metal moments that are too large, or that the real one lacks, and can choose the wrong order."], "caution": "Some of these results are doubtful; see the notes after them.", "values": {"sites": {"Ta": {"Vzz_1e21_V_per_m2": -0.41, "asymmetry": 0.0, "isotope": "181Ta", "quadrupole_coupling_size_MHz": 31.4, "highest_NQR_line_MHz": 6.74}, "Mn": {"Vzz_1e21_V_per_m2": -1.74, "asymmetry": 0.0, "isotope": "55Mn", "quadrupole_coupling_size_MHz": 13.9, "highest_NQR_line_MHz": 4.17}, "Co": {"Vzz_1e21_V_per_m2": 2.78, "asymmetry": 0.53, "Vzz_axis": "at right angles to c", "isotope": "59Co", "quadrupole_coupling_size_MHz": 28.2, "highest_NQR_line_MHz": 5.87}}}, "structure": {"cell": {"a": 4.813, "c": 11.537}, "sites": [["Ta", "6c", 0, 0, 0.3714], ["Mn", "3a", 0, 0, 0], ["Co", "9d", 0.5, 0, 0.5]], "relaxed_in": "r²SCAN", "starting_structure": "a calculated one from the Alexandria database"}, "ground_state": {"method": "r²SCAN", "program": "dft", "energy_above_hull_meV_per_atom": 135, "magnetic_order": "ferromagnetic", "kind_of_order_is_decided_in_this_method": false}, "notes_on_the_results": {"notes": ["By Löwdin's projections, Co's d orbitals hold 7.82 electrons, and dxy + dx²−y² − (dxz + dyz)/2 − dz² is +0.04, with z along the axis of Vzz. These counts move charge from anions to cations, so they compare only between sites with like neighbours, and to about 0.03 electron. A positive imbalance makes Vzz more positive, but uneven p orbitals, which aren't counted, often outweigh it.", "At Ta and Mn, a coarser mesh of k-points may change the gradient by up to a quarter, or by 0.04 × 10²¹ V/m² where it is small.", "The remaining notes are on the crystal's structure and ground state.", "The magnetic order is undecided, since the lowest states are too close to rank with confidence."]}, "run_times": {"this_property": ["r²SCAN single point with electric field gradients, 2 runs (6 atoms, spin-polarised): 41 s (2,646 k-points) and 70 s (17×17×17 k-mesh) on 16 vCPUs (AMD EPYC).", "r²SCAN single point (6 atoms, 1,400 k-points, spin-polarised): 3.3 min on 4 vCPUs (AMD EPYC).", "Together these used 43 vCPU-minutes."]}}